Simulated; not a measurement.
{"formula": "YSc2Cu", "space_group": "Cmcm", "property": "relaxed structure and formation energy", "method": {"name": "r²SCAN", "program": "dft", "known_error": "On alloys and other crystals with few anions or none in our tests, it missed measured formation enthalpies by 0.05 eV per atom and volumes by 1.5% on average. Its competing phases and elements may have used any of our builds. Put on one zero, their energies agreed within 0.13 meV per atom in nine of ten, but about one magnetic run in fifty ended in another state."}, "notes": ["A learned potential took the relaxation's first steps, and DFT finished it. No distortion of lower symmetry was looked for, except any that an order of spins or orbitals brings, so the crystal may be unstable against one.", "The hull is built from a list of measured and predicted phases of these elements, in the same method. Most of those were relaxed by a learned potential and then loosely by DFT, which in a few left the potential's cell as it was.", "In our tests the cohesive energies of 22 transition metals missed by 0.4 eV per atom on average, and a compound carries its elements' errors in proportion.", "The states at the Fermi level are averaged over about 0.1 eV.", "The formation energy is relative to hcp Y (ferromagnetic in r²SCAN, unlike the real metal; the moments lower that metal by about 40 meV per Y atom), hcp Sc (ferromagnetic in r²SCAN, unlike the real metal; the moments lower that metal by about 40 meV per Sc atom) and fcc Cu.", "Our list of phases has no other structure of this formula, so none was compared."], "caution": "Some of these results are doubtful; see the notes after them.", "structure": {"cell": {"a": 4.683, "b": 11.025, "c": 7.18}, "sites": [["Y", "4c", 0, 0.0526, 0.25], ["Sc", "8f", 0, 0.345, 0.038], ["Cu", "4c", 0, 0.7942, 0.25]], "relaxed_in": "r²SCAN", "before_relaxation": {"source": "a calculated one from the Alexandria database", "space_group": "Cmcm", "cell": {"a": 4.661, "b": 10.961, "c": 7.295}, "sites": [["Y", "4c", 0, 0.0533, 0.25], ["Sc", "8f", 0, 0.3469, 0.04], ["Cu", "4c", 0, 0.7909, 0.25]]}}, "values": {"formation_energy_eV_per_atom": -0.116, "energy_above_hull_meV_per_atom": 39, "cohesive_energy_eV_per_atom": 4.13, "band_gap_eV": 0.0, "states_at_fermi_level_per_eV_per_atom": 0.7, "unenhanced_sommerfeld_coefficient_mJ_per_K2_per_mol_of_atoms": 1.65, "density_g_per_cm3": 4.34, "volume_Å3_per_atom": 23.17, "magnetic_order": "antiferromagnetic", "kind_of_order_is_decided_in_this_method": true, "net_moment_μB_per_formula_unit": 0.0, "dimensions_of_bonding": 3, "is_polar": false, "nearest_neighbours_Å": {"Sc–Cu": 2.58, "Y–Cu": 2.85}, "neighbours": {"Y": "3 Cu (1 at 2.85 and 2 at 3.55 Å) and 10 Sc (4 at 3.32, 2 at 3.57 and 4 at 3.61 Å)", "Sc": "3 Cu (1 at 2.58 and 2 at 2.85 Å), 4 Sc (1 at 3.04, 2 at 3.19 and 1 at 3.46 Å) and 5 Y (2 at 3.32, 1 at 3.57 and 2 at 3.61 Å)", "Cu": "6 Sc (2 at 2.58 and 4 at 2.85 Å) and 3 Y (1 at 2.85 and 2 at 3.55 Å)"}, "shortest_distances_of_other_pairs_Å": {"Y–Y": 3.77}, "lowest_mixture_of_other_formulas": [{"formula": "Sc2Cu", "space_group": "Pnma", "share_of_atoms": 0.75, "formation_energy_eV_per_atom": -0.205, "structure_is_by_analogy": true}, {"formula": "Y", "share_of_atoms": 0.25}], "energy_above_that_mixture_meV_per_atom": 39}, "notes_on_the_results": {"notes": ["Only some starts reach its moments, and DFT often gives such a metal moments that the real one lacks, so this one's may not be real."]}, "run_times": {"relaxation_and_ground_state": ["The learned potential PET-MAD, first guess at the structure, which DFT may not use (8 atoms): 12 s on 4 vCPUs (AMD EPYC).", "r²SCAN single point, 14 runs (8 atoms): from 11 s (300 k-points, light settings) to 57 s (240 k-points, spin-polarised, light settings) on 4 vCPUs (AMD EPYC), summing to 6.8 min.", "r²SCAN single point, 7 runs (spin-polarised): from 17 s (8 atoms, 240 k-points, light settings) to 61 s (16 atoms, 150 k-points, light settings) on 16 vCPUs (AMD EPYC), summing to 3.7 min.", "r²SCAN relaxation, 2 runs (5 steps): 10 s (8 atoms, 240 k-points) and 52 s (16 atoms, 120 k-points, spin-polarised) on 16 vCPUs (AMD EPYC).", "r²SCAN single point with band energies (16 atoms, 288 k-points, bands at 182 k-points, spin-polarised): 1.7 min on 16 vCPUs (AMD EPYC).", "Together these used 2.2 vCPU-hours."]}}